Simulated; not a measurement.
{"formula": "SrMnSeO6", "space_group": "P312", "property": "magnetocrystalline anisotropy and orbital moments", "method": {"name": "r²SCAN with spin–orbit coupling, in the projected form, by second variation", "program": "dft", "known_error": "On insulators with first-row d³ or high-spin d⁵ ions in our tests, it missed the measured anisotropy by up to 0.35 meV per magnetic atom. On eight of those in the DFT code, second variation missed by up to 0.13 meV, which was half of that crystal's measured value, and gave the wrong sign for one with a tiny anisotropy. r²SCAN has no unique form for spins that can tilt. On 60 random magnets with small cells, in the DFT code but with older PAW data and coarser k-meshes, the spin–orbit part in its multicollinear form, which we trust less, differed from the projected form's by a median of 21%, and had the other sign for 6. In the projected form, second variation came within 10% of self-consistent runs for 56 of the 58 of those that had both."}, "notes": ["These values belong to the calculated collinear order, which may well not be the real one, and another order would have others.", "Spin–orbit coupling is added to the collinear state by second variation. In r²SCAN the spin moments within atomic spheres are Mn ±2.46 μB. This calculation leaves out the U, so its moments and gap differ from the ground state's. Without spin–orbit coupling, and on a rough k-mesh, the gap is about 2.4 eV.", "The anisotropy is for 0 K, and includes the dipolar energy. We haven't tested the orbital moments against measurements.", "The remaining notes are on the crystal's structure and ground state.", "In our tests on oxides, the gap in r²SCAN with a U missed measured ones by 0.5 eV on average, and was about as often too wide as too narrow.", "r²SCAN+U can choose the wrong magnetic order, or give one to a crystal that really has none."], "values": {"anisotropy_constant_MJ_per_m3": 0.086, "anisotropy_energy_meV_per_magnetic_atom": 0.061, "easy_axis": "[0.02 0 1]", "hard_axis": "[120]", "direction_is_clear_of_the_known_error": false, "orbital_moments_μB": {"spins along [0.02 0 1]": {"Mn": -0.014}, "spins along [1 0 −0.02]": {"Mn": -0.013}}}, "structure": {"cell": {"a": 4.91, "c": 5.411}, "sites": [["Sr", "1a", 0, 0, 0], ["Mn", "1d", "1/3", "2/3", 0.5], ["Se", "1f", "2/3", "1/3", 0.5], ["O", "6l", 0.3873, 0.0145, 0.6902]], "relaxed_in": "r²SCAN+U (U = 1.7 eV on Mn)", "starting_structure": "a calculated one, made by putting other elements into a structure from the Materials Project or the Crystallography Open Database and relaxing it with the learned potential PET-OMat"}, "ground_state": {"method": "r²SCAN+U", "program": "dft", "energy_above_hull_meV_per_atom": 81, "magnetic_order": "antiferromagnetic"}, "notes_on_the_results": {"notes": ["In the calculated order, spins are opposed in 2/3 of the Mn–Mn pairs at 4.91 Å and in none at 5.41 Å. The real crystal's pattern can be another.", "The easiest direction comes out as [0.02 0 1]. Spins along [1 0 −0.02] cost 0.061 meV per magnetic atom more, and along [120], the hardest, 0.086. The barrier between the first two is K = 0.086 MJ/m³. In our tests on insulators semilocal functionals have missed by as much as this K, so which direction is easiest is in some doubt. The order has less symmetry than the crystal, and this is for the domain whose spins are reversed by the shortest step along [110] and kept by that along a.", "In meV per magnetic atom, the energy along [1 0 −0.02] less that along [0.02 0 1] is made of +0.062 from spin–orbit coupling in second variation and −0.001 from the dipolar fields between the atoms (without a sample's shape). Half the change in each element's spin–orbit energy is Sr −0.002, Mn +0.049, Se +0.007, O +0.008. That splits what two elements cause together equally between them, and would add up to the first part if second order were exact.", "Orbital moments are means over a site's atoms, projected on orthogonalised (Löwdin) atomic orbitals, in second variation, and positive where parallel to the atom's spin.", "The dipolar part is summed over the spin density of the run without spin–orbit coupling. It leaves out each atom's field on itself, taking an atom to be all the points that lie nearest to it. With touching spheres as the atoms, it would be +0.003 meV per magnetic atom, in place of −0.001.", "In its projected form, r²SCAN sees the spin density only along the direction that is being tested, so a tilt of the spins away from that direction has no exchange field.", "The finest k-mesh has 320 points, with a smearing of 0.05 eV. The directions are compared by their free energies at that smearing. The PAW data and the cutoff, of 594 eV, are the defaults of the DFT code."]}, "run_times": {"this_property": ["r²SCAN single point (18 atoms, 40 k-points, spin-polarised): 26 s on 4 vCPUs (Intel Xeon).", "NumPy and SciPy, dipolar sum over the spin density: 16 s on 4 vCPUs (Intel Xeon).", "r²SCAN single point with force-theorem magnetic anisotropy, continued from the converged state, 2 runs (18 atoms, 40 k-points, spin-polarised): 71 s and 4.2 min (320-point k-mesh for the non-self-consistent bands) on 4 vCPUs (Intel Xeon).", "Together these used 24 vCPU-minutes."]}}